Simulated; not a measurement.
{"formula": "InOF", "space_group": "Fddd", "property": "large polarons", "method": {"name": "r²SCAN, by Fröhlich's model and Feynman's solution of it, from the band masses, the Born charges and the vibrations at Γ", "program": "dft", "known_error": "In our tests on six simple semiconductors and halides, the electrons' coupling lay within 20% of the value that follows from measurements in five (listed by Devreese, arXiv:cond-mat/0004497) and was half of it in CuCl (whose measured phonon we took from memory), and holes, edges of d or f bands and compounds of Pb, Bi or Po weren't tested."}, "notes": ["The remaining notes are on the crystal's structure and ground state.", "The gap of an oxide of Zn, Cd, In or tetravalent Sn in r²SCAN is often half the real one."], "caution": "Some of these results are doubtful; see the notes after them.", "values": {"electron_frohlich_coupling": null, "electron_polaron_binding_meV": null, "electron_polaron_mass_m_e": null, "hole_frohlich_coupling": null, "hole_polaron_binding_meV": null, "hole_polaron_mass_m_e": null, "mean_longitudinal_polar_phonon_meV": null}, "structure": {"origin_choice": 2, "cell": {"a": 7.06, "b": 8.392, "c": 10.225}, "sites": [["In", "16f", 0.125, 0.4246, 0.125], ["O", "16g", 0.125, 0.125, 0.4884], ["F", "16c", 0, 0, 0]], "relaxed_in": "r²SCAN", "starting_structure": "a measured one from the Crystallography Open Database"}, "ground_state": {"method": "r²SCAN", "program": "dft", "energy_above_hull_meV_per_atom": 0, "magnetic_order": "none"}, "notes_on_the_results": {"notes": ["A vibration at Γ is too near zero to tell whether the crystal would distort. It lies at 25i cm⁻¹, and its kinetic energy is 78% F and 20% In. The model can't be solved with that vibration. ε∞, which doesn't depend on the vibrations, is 3.48."]}, "run_times": {"this_property": ["r²SCAN DFPT Γ-point phonons, permittivity and Born charges with their ground state (12 atoms, 96 k-points, 384-point k-mesh for the field's response in a reduced basis): 3.8 min on 16 vCPUs (AMD EPYC).", "r²SCAN single point with band energies (12 atoms, 75 k-points, bands at 56 k-points): 9 s on 4 vCPUs (AMD EPYC).", "Together these used 62 vCPU-minutes."]}}